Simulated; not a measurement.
{"formula": "Ba2Pr2Co4O11", "space_group": "P2/m", "property": "a calculation that gave no result", "of": {"calculation": "harmonic phonons", "settings": {"functional": "r2SCAN+U", "listed": true}}, "method": {"name": "harmonic phonons, for the crystal as relaxed in r²SCAN+U (U = 2.3 eV on Co)", "program": "our DFT code"}, "notes": ["The remaining notes are on the crystal's structure and ground state.", "Pr is calculated as trivalent, with its 4f electrons held in the core, so their moment and levels are left out. Its PAW file is pslibrary's, regenerated with an added f projector that was set by agreement with VASP.", "r²SCAN+U can choose the wrong magnetic order, or give one to a crystal that really has none.", "With a U, an order of the d orbitals can distort a crystal far more than it really does."], "caution": "Some of these results are doubtful; see the notes after them.", "structure": {"cell": {"a": 7.7, "b": 3.946, "c": 7.895, "beta": 90.15}, "sites": [["Ba", "2m", 0.0002, 0, 0.7514], ["Pr", "2m", 0.4984, 0, 0.7692], ["Co", "2n", 0.2506, 0.5, 0.001], ["Co", "2n", 0.2519, 0.5, 0.4991], ["O", "1b", 0, 0.5, 0], ["O", "1e", 0.5, 0.5, 0], ["O", "1f", 0, 0.5, 0.5], ["O", "2m", 0.2671, 0, 0.9998], ["O", "2m", 0.3002, 0, 0.5009], ["O", "2n", 0.2917, 0.5, 0.7271], ["O", "2n", 0.2965, 0.5, 0.2736]], "relaxed_in": "r²SCAN+U (U = 2.3 eV on Co)", "starting_structure": "a calculated one from the Open Quantum Materials Database"}, "ground_state": {"method": "r²SCAN+U", "program": "our DFT code", "energy_above_hull_meV_per_atom": 15, "magnetic_order_without_4f_moments": "antiferromagnetic"}, "notes_on_the_results": {"notes": ["Those differ slightly, which adds to the error of any difference between the runs, and can by itself fail a check.", "No spectrum is given, since one of its calculations didn't finish.", "The remaining notes are on the crystal's structure and ground state.", "The crystal's structure is within 0.1 Å of space group Pmmm.", "The crystal's relaxation began in space group Pmmm with 19 atoms in the primitive cell, and didn't keep that symmetry.", "Another structure of this formula, one from the Materials Project in space group I4/mmm, lies 9 meV per atom below the crystal.", "The crystal comes out as a metal with its U, which suits insulators: a U favours moments, and an order of charges or orbitals that would open a gap can be missed."]}, "run_times": {"this_calculation": ["Our DFT code, r²SCAN+U single point, 385 runs (spin-polarised): from 2.6 min (38 atoms, 96 k-points) to 70 min (76 atoms, 48 k-points) on 16 vCPUs, summing to 102 h.", "Our DFT code, r²SCAN+U single point, with its SCF unconverged, 52 runs (76 atoms, 48 k-points, spin-polarised): 68 min to 4.2 h each on 16 vCPUs (AMD EPYC), summing to 142 h.", "Our DFT code, r²SCAN+U single point, 24 runs (76 atoms, 48 k-points, spin-polarised): 65 min to 3.6 h each on 32 vCPUs, summing to 51 h.", "Our DFT code, r²SCAN+U single point, 2 runs (76 atoms, 48 k-points, spin-polarised): 2.2 to 4.0 h each on 16 vCPUs (AMD EPYC).", "Our DFT code, r²SCAN+U single point, unfinished (76 atoms, 48 k-points, spin-polarised): 5.0 h on 16 vCPUs (AMD EPYC).", "Together these used 5721 vCPU-hours."]}}